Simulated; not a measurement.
{"formula": "Os2MnAl", "space_group": "Fm-3m", "property": "Mössbauer parameters", "of": {"nucleus": "189Os"}, "method": {"name": "r²SCAN", "program": "dft", "known_error": "These runs use the DFT code's usual PAW data, as the ground state did."}, "notes": ["The parameters are for atoms at rest. Velocities are for the γ ray of 36.2 keV. The coupling is eQVzz, for the ground level's tabulated quadrupole moment Q of +860 mb (Stone, IAEA, INDC(NDS)-0833, 2021).", "The hyperfine field rests on the calculated magnetic order, leaves out its orbital and dipolar parts, which can be as large, and isn't given as a value. It has hardly been tested at this nucleus, and may be several times off.", "The isomer shift is against a source of ¹⁸⁹Ir, from the density at the nucleus by a straight line that is fitted to the measured shifts of 5 sites. So few sites, none of them in an alloy, make the known error itself unsure, and three of them are complex ions, which we calculated in salts of our own choice. We haven't compared this nucleus's calculated couplings with measured ones.", "Spin–orbit coupling is left out, which can move the gradients at and beside Os. In our tests it moved some heavy elements' by next to nothing, and Bi's in Bi₂Se₃ by over half.", "The gradients are those of the magnetic state, whose order, uneven filling of the orbitals or slight distortion can give a site a gradient or an asymmetry that the structure's symmetry forbids.", "The remaining notes are on the crystal's structure and ground state.", "r²SCAN can give a metal moments that are too large, or that the real one lacks, and can choose the wrong order."], "caution": "The crystal's structure or ground state is in some doubt; see the notes after the results.", "values": {"sites": {"Os": {"isomer_shift_mm_per_s": -0.06, "quadrupole_coupling_mm_per_s": 0.06, "Vzz_1e21_V_per_m2": 0.086, "asymmetry": 0, "Vzz_axis": "along ⟨111⟩ (along its bonds to Al and Mn)", "contact_hyperfine_field_T": null}}}, "structure": {"cell": {"a": 5.964}, "sites": [["Os", "8c", 0.25, 0.25, 0.25], ["Mn", "4a", 0, 0, 0], ["Al", "4b", 0.5, 0.5, 0.5]], "relaxed_in": "r²SCAN", "starting_structure": "a calculated one from the Open Quantum Materials Database"}, "ground_state": {"method": "r²SCAN", "program": "dft", "energy_above_hull_meV_per_atom": 0, "magnetic_order": "antiferromagnetic"}, "notes_on_the_results": {"notes": ["At Os the calculation gives a contact hyperfine field of size 9.2 T.", "By Löwdin's projections in the DFT code, Os's d orbitals hold 7.18 electrons, and dxy + dx²−y² − (dxz + dyz)/2 − dz² is 0.00, with z along the axis of Vzz. These counts move charge from anions to cations, so they compare only between sites with like neighbours, and to about 0.03 electron. A positive imbalance makes Vzz more positive, but uneven p orbitals, which aren't counted, often outweigh it.", "The structure's symmetry would allow no gradient at Os, but the magnetic order, or a distortion too slight to be shown, breaks that symmetry.", "The remaining notes are on the crystal's structure and ground state.", "In its magnetic order, a distortion strains the crystal by up to 0.2%, which is averaged out in the structure that is given."]}, "run_times": {"this_property": ["r²SCAN single point with electric field gradients (8 atoms, 4,000 k-points, spin-polarised): 53 s on 16 vCPUs (Intel Xeon).", "r²SCAN single point with electric field gradients on a coarser k-mesh as a check (8 atoms, 2,048 k-points, spin-polarised): 96 s on 4 vCPUs (Intel Xeon).", "r²SCAN single point (8 atoms, 864 k-points, spin-polarised): 38 s on 4 vCPUs (Intel Xeon).", "Together these used 23 vCPU-minutes."]}}